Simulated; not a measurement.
{"formula": "La2ScCo9", "space_group": "R-3m", "property": "relaxed structure and formation energy", "method": {"name": "r²SCAN", "program": "dft", "known_error": "On magnetic metals in our tests, it missed measured formation enthalpies by 0.08 eV per atom and volumes by 2% on average. Its competing phases and elements may have used any of our builds. Put on one zero, their energies agreed within 0.13 meV per atom in nine of ten, but about one magnetic run in fifty ended in another state."}, "notes": ["A learned potential took the relaxation's first steps, and DFT finished it. No distortion of lower symmetry was looked for, except any that an order of spins or orbitals brings, so the crystal may be unstable against one.", "The hull is built from a list of measured and predicted phases of these elements, in the same method. Most of those were relaxed by a learned potential and then loosely by DFT, which in a few left the potential's cell as it was.", "In our tests the cohesive energies of 22 transition metals missed by 0.4 eV per atom on average, and a compound carries its elements' errors in proportion.", "The states at the Fermi level are averaged over about 0.1 eV.", "A label such as Co1 counts that element's sites, in the structure's order.", "The formation energy is relative to double hcp La, hcp Sc (ferromagnetic in r²SCAN, unlike the real metal; the moments lower that metal by about 40 meV per Sc atom) and ferromagnetic fcc Co (lower in r²SCAN than its usual form).", "Our list of phases has no other structure of this formula, so none was compared.", "r²SCAN puts the magnetic metals Cr, Fe and Co too low in energy beside many of their compounds, so one that has been made can seem unstable, most of all where that element is among its competing phases. In our tests, the formation energies of CoSb, Co₂P, Zr₂Co, HfCo₂, FeGe, FeSi and Cr₃Si lay about 0.1 to 0.2 eV per atom above measured ones, but those of Pt's alloys with Cr or Fe (CrPt₃, FePt, FePt₃ and Fe₃Pt) lay about as far below.", "r²SCAN can give a metal moments that are too large, or that the real one lacks, and can choose the wrong order."], "values": {"formation_energy_eV_per_atom": 0.022, "energy_above_hull_meV_per_atom": 115, "cohesive_energy_eV_per_atom": 4.51, "band_gap_eV": 0.0, "states_at_fermi_level_per_eV_per_atom": 0.81, "unenhanced_sommerfeld_coefficient_mJ_per_K2_per_mol_of_atoms": 1.92, "density_g_per_cm3": 7.87, "volume_Å3_per_atom": 15.0, "magnetic_order": "ferromagnetic", "kind_of_order_is_decided_in_this_method": true, "net_moment_μB_per_formula_unit": 12.17, "dimensions_of_bonding": 3, "is_polar": false, "nearest_neighbours_Å": {"Co–Co": 2.31, "Sc–Co": 2.9, "La–Co": 2.96}, "neighbours": {"La": "12 Co (3 at 2.96, 6 at 2.99 and 3 at 3.24 Å), 3 La at 3.15 Å and 1 Sc at 3.52 Å", "Sc": "18 Co (6 at 2.90 and 12 at 3.14 Å) and 2 La at 3.52 Å", "Co1": "6 Co at 2.63 Å and 6 La at 2.96 Å [icosahedron]", "Co2": "9 Co (3 at 2.31, 3 at 2.45 and 3 at 2.91 Å) and 3 Sc at 2.90 Å", "Co3": "7 Co at 2.31 to 2.65 Å, 3 La (2 at 2.99 and 1 at 3.24 Å) and 2 Sc at 3.14 Å [icosahedron]"}, "lowest_mixture_of_other_formulas": [{"formula": "LaCo3", "space_group": "R-3m", "share_of_atoms": 0.633, "formation_energy_eV_per_atom": -0.036, "structure_is_from": "Alexandria"}, {"formula": "ScCo2", "space_group": "Fd-3m", "share_of_atoms": 0.25, "formation_energy_eV_per_atom": -0.275, "structure_is_from": "the Materials Project"}, {"formula": "LaCo13", "space_group": "Fm-3c", "share_of_atoms": 0.117, "formation_energy_eV_per_atom": -0.012, "structure_is_from": "the Materials Project"}], "energy_above_that_mixture_meV_per_atom": 115}, "structure": {"cell": {"a": 5.016, "c": 24.782}, "sites": [["La", "6c", 0, 0, 0.1419], ["Sc", "3a", 0, 0, 0], ["Co", "3b", 0, 0, 0.5], ["Co", "6c", 0, 0, 0.3272], ["Co", "18h", 0.1574, 0.8426, 0.4093]], "relaxed_in": "r²SCAN", "before_relaxation": {"source": "a calculated one from the Alexandria database", "space_group": "R-3m", "cell": {"a": 4.907, "c": 25.433}, "sites": [["La", "6c", 0, 0, 0.1385], ["Sc", "3a", 0, 0, 0], ["Co", "3b", 0, 0, 0.5], ["Co", "6c", 0, 0, 0.3328], ["Co", "18h", 0.165, 0.835, 0.4097]]}}, "run_times": {"relaxation_and_ground_state": ["The learned potential PET-OMat, first guess at the structure, which DFT may not use (12 atoms): 12 s on 4 vCPUs (AMD EPYC).", "r²SCAN single point, 2 runs (12 atoms, spin-polarised): 71 s (64 k-points) and 1.9 min (196 k-points, light settings) on 4 vCPUs (Intel Xeon).", "r²SCAN single point (12 atoms, 196 k-points, spin-polarised, light settings): 3.2 min on 16 vCPUs (Intel Xeon).", "r²SCAN relaxation, 7 runs (spin-polarised): from 23 s (24 atoms, 128 k-points, 2 steps) to 8.2 min (48 atoms, 60 k-points, 12 steps) on 16 vCPUs, summing to 14 min.", "r²SCAN single point, 8 runs (12 atoms, light settings): from 21 s (196 k-points) to 72 s (196 k-points, spin-polarised) on 4 vCPUs (Intel Xeon), summing to 6.8 min.", "r²SCAN single point, 11 runs (spin-polarised): from 11 s (24 atoms, 98 k-points, light settings) to 55 s (48 atoms, 64 k-points, light settings) on 16 vCPUs, summing to 4.2 min.", "r²SCAN single point with band energies (12 atoms, 512 k-points, bands at 150 k-points, spin-polarised): 22 s on 16 vCPUs (AMD EPYC).", "Together these used 6.4 vCPU-hours."]}}